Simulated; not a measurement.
{"formula": "ThPtSn", "space_group": "F-43m", "property": "refractive index and optical absorption", "method": {"name": "r²SCAN by independent particles, moved to HSE06's gap, without excitons, local fields, phonons or spin–orbit coupling", "program": "dft", "known_error": "In our tests on 54 crystals with direct gaps over 1.2 eV, it missed the refractive index measured below the gap by 3% on average, while Abbe numbers were about a quarter too high, and absorption near the edge was often only half the measured."}, "notes": ["The onsets share the error of HSE06's gap. In our tests on nine compounds of Pd, Pt or Ir without moments, none an oxide, fluoride or chloride, HSE06 missed the measured gap by 0.3 eV on average, either way.", "The remaining notes are on the crystal's structure and ground state.", "In an intermetallic compound, boride, carbide or silicide of a transition metal, the gap in r²SCAN can be too wide as well as too narrow.", "With spin–orbit coupling a gap in r²SCAN is usually too narrow, so it needn't be nearer the real one than the gap without."], "caution": "Some of these results are doubtful; see the notes after them.", "values": {"refractive_index_at_long_wavelengths": 4.39, "electronic_permittivity": 19.3, "refractive_index_at_589_nm": 4.91, "abbe_number": null, "onset_of_direct_absorption_at_1_per_μm_eV": 1.33, "onset_above_band_gap_eV": 0.27, "onset_of_direct_absorption_at_10_per_μm_eV": 1.56, "direct_absorption_at_589_nm_per_μm": 95, "efficiency_of_an_ideal_solar_cell_0.5_μm_thick_by_direct_absorption_percent": 25.0}, "structure": {"cell": {"a": 6.797}, "sites": [["Th", "4a", 0, 0, 0], ["Pt", "4c", 0.25, 0.25, 0.25], ["Sn", "4b", 0.5, 0.5, 0.5]], "relaxed_in": "r²SCAN", "starting_structure": "a calculated one from the Materials Project"}, "ground_state": {"method": "r²SCAN", "program": "dft", "energy_above_hull_meV_per_atom": 0, "magnetic_order": "none"}, "notes_on_the_results": {"notes": ["Every transition is moved up by 0.37 eV, which makes the least direct gap 1.24 eV, as in HSE06. The band gap in HSE06 is 1.06 eV, and without phonons nothing is absorbed between the two.", "The transition across r²SCAN's least direct gap, at Γ, is allowed: its Kane energy 2|p|²/m is 9.01 eV, as a mean over polarisations. That is summed over the 3 transitions within about 0.03 eV of the lowest.", "Up to 8 eV, the mean ε₂, smoothed, has peaks of 42 at 2.0 eV, 13 at 3.4 eV and 21 at 4.9 eV.", "Light of 589 nm lies above the direct gap, so the index there is the real part of a complex one, which we haven't tested and which can change fast with the wavelength. The index doesn't rise from 656 nm to 486, where it is 6.68 and 2.17, so it has no Abbe number.", "Sunlight (AM1.5G) offers 45.1 mA/cm² above the band gap of 1.06 eV, of which a film 500 nm thick on a mirror, with no reflection at its front, absorbs 35.4 by direct transitions. With only the radiative loss of a perfect absorber with that gap, a film's efficiency would be 25.0%.", "Spin–orbit coupling, which is left out, narrows the least direct gap by 0.11 eV, and may move the onsets by as much."]}, "run_times": {"this_property": ["HSE06 single point with band energies (3 atoms, 6×6×6 k-mesh, bands at 4 k-points): 17 s on 16 vCPUs (AMD EPYC).", "r²SCAN single point with independent-particle optics, 2 runs (3 atoms, 432 k-points): 5 s (1 k-point for the optics, 23 empty bands) and 19 s (32 empty bands) on 4 vCPUs (AMD EPYC).", "Together these used 6.1 vCPU-minutes."]}}